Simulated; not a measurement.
{"formula": "Au4ZnIn", "space_group": "P2_1/m", "property": "electric field gradients and quadrupole couplings", "method": {"name": "r²SCAN", "program": "dft", "known_error": "These runs use's own PAW data, which differ from the ground state's."}, "notes": ["The gradients are for atoms at rest. Vzz is the tensor's principal value of largest size. A coupling is the size of eQVzz/h, for the isotope's tabulated quadrupole moment Q (Stone, IAEA, INDC(NDS)-0833, 2021). A site's number counts its element's sites in the structure's order.", "Spin–orbit coupling is left out, which can move the gradients at and beside Au and In. In our tests it moved some heavy elements' by next to nothing, and Bi's in Bi₂Se₃ by over half."], "caution": "Some of these results are doubtful; see the notes after them.", "structure": {"cell": {"a": 5.254, "b": 5.696, "c": 7.515, "beta": 106.59}, "sites": [["Au", "2e", 0.1319, 0.25, 0.3582], ["Au", "2e", 0.2006, 0.25, 0.9971], ["Au", "4f", 0.396, 0.001, 0.7099], ["Zn", "2e", 0.7202, 0.25, 0.0153], ["In", "2e", 0.8504, 0.25, 0.6405]], "relaxed_in": "r²SCAN", "starting_structure": "a calculated one from the Alexandria database"}, "values": {"sites": {"Au1": {"Vzz_1e21_V_per_m2": 6.81, "asymmetry": 0.15, "Vzz_axis": "along b (towards a neighbouring In)", "isotope": "197Au", "quadrupole_coupling_size_MHz": 90.0, "highest_NQR_line_MHz": 45.2}, "Au2": {"Vzz_1e21_V_per_m2": 15.0, "asymmetry": 0.12, "Vzz_axis": "along b", "isotope": "197Au", "quadrupole_coupling_size_MHz": 198, "highest_NQR_line_MHz": 99.5}, "Au3": {"Vzz_1e21_V_per_m2": -14.4, "asymmetry": 0.36, "Vzz_axis": "towards a neighbouring Au", "isotope": "197Au", "quadrupole_coupling_size_MHz": 191, "highest_NQR_line_MHz": 97.3}, "Zn": {"Vzz_1e21_V_per_m2": -3.67, "asymmetry": 0.98, "isotope": "67Zn", "quadrupole_coupling_size_MHz": 10.8, "highest_NQR_line_MHz": 2.88}, "In": {"Vzz_1e21_V_per_m2": 4.03, "asymmetry": 0.53, "isotope": "115In", "quadrupole_coupling_size_MHz": 75.3, "highest_NQR_line_MHz": 12.3}}}, "ground_state": {"method": "r²SCAN", "program": "dft", "energy_above_hull_meV_per_atom": 51, "magnetic_order": "none"}, "notes_on_the_results": {"notes": ["At Au1, a coarser mesh of k-points changes the gradient by 10%.", "By Löwdin's projections in the DFT code, Au1's d orbitals hold 9.73 electrons, and dxy + dx²−y² − (dxz + dyz)/2 − dz² is +0.04, with z along the axis of Vzz; Au2's d orbitals hold 9.76 electrons, and dxy + dx²−y² − (dxz + dyz)/2 − dz² is −0.05, with z along the axis of Vzz; Au3's d orbitals hold 9.74 electrons, and dxy + dx²−y² − (dxz + dyz)/2 − dz² is +0.01, with z along the axis of Vzz. These counts move charge from anions to cations, so they compare only between sites with like neighbours, and to about 0.03 electron. A positive imbalance makes Vzz more positive, but uneven p orbitals, which aren't counted, often outweigh it.", "The gradient at Au1, Au2 and Au3 is less sure than the known error says. Those of linear gold(I) were 11 to 38% too small, and those of square-planar gold(III) up to 1.9 mm/s off, most of all where the measured one is near zero.", "At Zn and In, a coarser mesh of k-points may change the gradient by up to a quarter, or by 0.04 × 10²¹ V/m² where it is small.", "Where the asymmetry is near 1, Vzz's sign and axis say little."]}, "run_times": {"this_property": ["r²SCAN single point with electric field gradients (12 atoms, 840 k-points): 49 s on 16 vCPUs (Intel Xeon).", "r²SCAN single point with electric field gradients on a coarser k-mesh as a check (12 atoms, 400 k-points): 65 s on 4 vCPUs (Intel Xeon).", "r²SCAN single point (12 atoms, 400 k-points): 51 s on 16 vCPUs (Intel Xeon).", "Together these used 31 vCPU-minutes."]}}